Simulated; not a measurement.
{"subject": "Diffusion of C along the Σ3 (112)[1-10] symmetric tilt boundary of Cu (fcc)", "series": ["Solutes and the host's own atoms diffusing along the Σ3 (112)[1-10] symmetric tilt boundary of Cu (fcc), in which the moving element changes", "Diffusion of C along grain boundaries of Cu (fcc), in which the boundary changes", "Diffusion of C along the Σ3 (112)[1-10] symmetric tilt boundary of metals, in which the host changes"], "method": "Plane-wave PAW r²SCAN, at a cutoff of 450 eV, with no spin–orbit coupling, zero-point energy, tunnelling or entropy. The periodic cell has 232 sites and one defect, 8.0 Å from its images. Its size is fixed, as are the atoms at its second boundary, 21.3 Å away. The perfect crystal's cell has 108 sites, and meshes that are about as dense. A learned potential proposed the defect's forms and the hops between them, some of several atoms at once, within about 4.5 Å of the boundary. An optimiser of ours then relaxed on r²SCAN's forces the forms that might be lowest, and the forms and saddles of the lowest routes, aiming at 0.03 eV/Å, on 6 k-points and with a Gaussian smearing of 0.25 eV. Those runs had no spin. Hops in which atoms pass from site to site in a ring round the cell were left out. Each relaxed hop was traced from end to end, in steps that move no atom by more than about 1 Å, so a short one may have no points but its ends and its top. No frequencies were calculated. Each energy is a single point on 21 k-points, with a search for lower electronic states, extrapolated from a smearing of 0.15 eV. There the program solves a few k-points and interpolates to the rest, and the search's trials take a coarser mesh. The other methods are such single points on r²SCAN's deciding structures, on 21 k-points, scaled to their own volume of Cu: PBEsol (390 eV, lengths × 0.9964) and RPBE (390 eV, lengths × 1.0269). Lengths, charges and moments are r²SCAN's. A route is a chain of hops that carries C on without end, at least partly along the named direction, and its migration barrier is its highest point over that defect's lowest form. Each activation energy counts from the lowest state in its own cell, so where the boundary binds the mover it can have a higher one than the crystal and still carry more. An activation energy adds the cost of forming that defect from the lowest state of C in the same cell, with the host's atoms taken from or given to the perfect crystal. C was made to travel only as an interstitial.", "known_errors": "In random cases without a gap, a second search, twice as hard and on another potential, changed the easiest direction's value by 0.03 eV on average (2% of the mean value), and by over 0.1 eV in 4 of 32, and the other direction's by 0.02 eV on average (1% of the mean value), and by over 0.1 eV in 3 of 32. In tests, mostly of metals' grain boundaries, a new search in a cell of about twice the area changed the easiest direction's value by 0.15 eV on average (8% of the mean value), and by over 0.1 eV in 7 of 12, and the other direction's by 0.13 eV on average (6% of the mean value), and by over 0.1 eV in 3 of 11. One ordered boundary or interface at 0 K isn't a real one, which is more disordered and has many routes.", "lab_check": "This sort missed its lab check, of activation energies in metals. Differences between guests in one metal were off by 0.41 eV, or 148% of their measured size. Differences between metals' self-diffusion were off by 0.50 eV, or 54% of their measured size. Most guests' measurements are of the triple product, which includes segregation, and were compared with the route's top over the guest in the perfect crystal. The median of three of our higher-energy boundaries stood for a polycrystal. Each was taken in its easiest direction, though a real polycrystal needs the harder ones too.", "clean_boundary": {"method": "r²SCAN", "crystal": "fcc", "sigma": 3, "disorientation_deg": 60.0, "energy_J_m2": 0.657, "excess_volume_A": 0.1, "work_of_separation_J_m2": 2.94, "roomiest_hole_radius_A": 1.91, "roomiest_hole_radius_in_the_bulk_A": 1.79, "repeat_in_coincidence_cells": 1, "found_by": "A search of 1,000 trials on interatomic potentials, ranked by the learned PET-MAD, varied the grains' slide, the boundary's number of atoms and its repeat, at the crystal's composition. r²SCAN relaxed the lowest candidates, and this is the lowest of those that ended soundly, or the simplest that ties with it."}, "doubts": ["Some of these results are doubtful; see the notes after them."], "in_the_perfect_crystal": [{"defect": "C on a site", "searched": {"PET-MAD": {"starts": 5, "forms": 1}, "r²SCAN": {"forms": 1}}, "forms": [{"form": "A", "C": {"neighbours_A": {"Cu": [1.89, 1.89, 1.89, 1.89, 2.04]}, "next_atom_beyond_those_A": 2.96, "Voronoi_volume_A3": 9.7, "from_the_nearest_Cu_site_A": 1.55, "Bader_charge_e": -0.89}, "over_the_lowest_form_eV": {"r²SCAN": 0.0}}], "lowest_form_over_the_lowest_state_of_C_here_eV": {"r²SCAN": 1.0, "PBEsol": 1.09, "RPBE": 0.93}}, {"defect": "C as an interstitial", "searched": {"PET-MAD": {"starts": 19, "forms": 1, "paths": 3}, "r²SCAN": {"forms": 1, "paths": 1}}, "forms": [{"form": "A", "C": {"neighbours_A": {"Cu": [1.9, 1.91, 1.91, 1.91, 1.91, 1.91]}, "next_atom_beyond_those_A": 3.13, "Voronoi_volume_A3": 6.9, "Bader_charge_e": -1.01}, "over_the_lowest_form_eV": {"r²SCAN": 0.0}}], "lowest_form_over_the_lowest_state_of_C_here_eV": {"r²SCAN": 0.0, "PBEsol": 0.0, "RPBE": 0.0}, "main_hops": [{"hop": 1, "between_forms": ["A", "A"], "atoms_that_move_A": [["C", 2.53]], "C_at_the_top": {"neighbours_A": {"Cu": [1.78, 1.78, 2.07, 2.07, 2.08, 2.08]}, "next_atom_beyond_those_A": 2.88, "Voronoi_volume_A3": 7.6, "Bader_charge_e": -0.94}, "top_over_its_two_ends_eV": {"r²SCAN": [1.16, 1.16]}, "top_over_the_lowest_form_eV": {"r²SCAN": 1.16}}], "lowest_route_in_any_direction": {"hops_in_a_repeat": 1, "repeat_A": 2.53, "highest_hop": 1, "migration_barrier_eV": {"r²SCAN": 1.16, "PBEsol": 1.2, "RPBE": 1.06}}}], "at_the_boundary": [{"defect": "C on a site", "searched": {"PET-MAD": {"starts": 28, "forms": 14}, "r²SCAN": {"forms": 1}}, "forms": [{"form": "A", "C": {"height_A": 1.09, "neighbours_A": {"Cu": [1.96, 1.96, 1.98, 1.99, 2.01, 2.07]}, "next_atom_beyond_those_A": 2.6, "Voronoi_volume_A3": 8.9, "from_the_nearest_Cu_site_A": 1.5, "Bader_charge_e": -0.95}, "host_atoms_well_off_their_sites": 4, "over_the_lowest_form_eV": {"r²SCAN": 0.0}}]}, {"defect": "C as an interstitial", "searched": {"PET-MAD": {"starts": 97, "forms": 20, "paths": 266}, "r²SCAN": {"forms": 5, "paths": 6, "further_tops_looked_at": 11}}, "forms": [{"form": "A", "C": {"height_A": 1.15, "neighbours_A": {"Cu": [1.98, 1.98, 1.99, 2.0, 2.0, 2.01, 2.21]}, "next_atom_beyond_those_A": 2.59, "Voronoi_volume_A3": 7.3, "Bader_charge_e": -1.03}, "over_the_lowest_form_eV": {"r²SCAN": 0.0}}, {"form": "B", "C": {"height_A": 0.15, "neighbours_A": {"Cu": [1.94, 1.95, 1.95, 1.96, 1.96, 1.99]}, "next_atom_beyond_those_A": 2.89, "Voronoi_volume_A3": 7.8, "Bader_charge_e": -0.97}, "over_the_lowest_form_eV": {"r²SCAN": 0.2}}, {"form": "C", "C": {"height_A": 0.44, "neighbours_A": {"Cu": [1.88, 1.92, 1.92, 1.93, 1.93]}, "next_atom_beyond_those_A": 2.99, "Voronoi_volume_A3": 8.7, "Bader_charge_e": -0.87}, "over_the_lowest_form_eV": {"r²SCAN": 0.52}}], "lowest_form_over_the_lowest_state_of_C_here_eV": {"r²SCAN": 0.0, "PBEsol": 0.0, "RPBE": 0.0}, "main_hops": [{"hop": 1, "between_forms": ["C", "B"], "atoms_that_move_A": [["C", 1.48]], "C_at_the_top": {"height_A": 0.32, "neighbours_A": {"Cu": [1.87, 1.88, 1.98, 1.98, 2.14, 2.27]}, "next_atom_beyond_those_A": 2.75, "Voronoi_volume_A3": 8.3, "Bader_charge_e": -0.93}, "top_over_its_two_ends_eV": {"r²SCAN": [0.03, 0.34]}, "top_over_the_lowest_form_eV": {"r²SCAN": 0.55}}, {"hop": 2, "between_forms": ["B", "A"], "atoms_that_move_A": [["C", 3.87]], "C_at_the_top": {"height_A": 0.97, "neighbours_A": {"Cu": [1.81, 1.83, 1.93, 1.97]}, "next_atom_beyond_those_A": 2.39, "Voronoi_volume_A3": 8.2, "Bader_charge_e": -0.91}, "top_over_its_two_ends_eV": {"r²SCAN": [1.11, 1.32]}, "top_over_the_lowest_form_eV": {"r²SCAN": 1.32}}, {"hop": 3, "between_forms": ["A", "B"], "atoms_that_move_A": [["C", 2.64]], "C_at_the_top": {"height_A": 0.15, "neighbours_A": {"Cu": [1.81, 1.81, 1.93, 2.01, 2.03, 2.3]}, "next_atom_beyond_those_A": 2.62, "Voronoi_volume_A3": 7.8, "Bader_charge_e": -0.93}, "top_over_its_two_ends_eV": {"r²SCAN": [1.58, 1.37]}, "top_over_the_lowest_form_eV": {"r²SCAN": 1.58}}], "lowest_route_along_[1-10]": {"hops_in_a_repeat": 2, "repeat_A": {"[1-10]": 2.53, "[11-1]": 0.0}, "highest_hop": 1, "migration_barrier_eV": {"r²SCAN": 0.55, "PBEsol": 0.6, "RPBE": 0.49}}, "lowest_route_along_[11-1]": {"hops_in_a_repeat": 2, "repeat_A": {"[1-10]": 0.0, "[11-1]": 6.19}, "highest_hop": 3, "migration_barrier_eV": {"r²SCAN": 1.58, "PBEsol": 1.65, "RPBE": 1.33}}}], "result": {"in the perfect crystal": {"carried_in_r²SCAN_by": "C as an interstitial", "activation_energy_eV": {"r²SCAN": 1.16, "PBEsol": 1.2, "RPBE": 1.06}}, "along [1-10]": {"carried_in_r²SCAN_by": "C as an interstitial", "activation_energy_eV": {"r²SCAN": 0.55, "PBEsol": 0.6, "RPBE": 0.49}}, "along [11-1]": {"carried_in_r²SCAN_by": "C as an interstitial", "activation_energy_eV": {"r²SCAN": 1.58, "PBEsol": 1.65, "RPBE": 1.33}}, "segregation_energy_eV_negative_if_bound": {"r²SCAN": -0.57, "PBEsol": -0.61, "RPBE": -0.39}, "easiest_top_over_the_lowest_state_in_the_perfect_crystal_eV": {"r²SCAN": -0.03, "PBEsol": -0.01, "RPBE": 0.09}, "easiest_direction_less_the_perfect_crystal_eV": {"r²SCAN": -0.61, "PBEsol": -0.6, "RPBE": -0.57}, "agreement": "The methods agree on the sign. In r²SCAN, PBEsol and RPBE the activation energy is lower along the boundary. They span 0.04 eV, or 7% of the largest.", "with_the_segregation_energy_counted": {"about": "That difference plus the segregation energy is the change in the activation energy of the flux of C, while it's dilute and in equilibrium with the perfect crystal. A strongly bound one soon fills its sites, and then gains less.", "easiest_direction_less_the_perfect_crystal_eV": {"r²SCAN": -1.19, "PBEsol": -1.21, "RPBE": -0.97}, "agreement": "The methods agree on the sign. In r²SCAN, PBEsol and RPBE that flux has a lower activation energy along the boundary. They span 0.24 eV, or 20% of the largest."}, "log10_rates": {"about": "The common logarithm of (kT/h) exp(−E/kT), per second, with that activation energy as E. The prefactor is assumed, and entropies and correlation are left out, so it may be off by a few powers of ten.", "at_100_C": {"easiest direction": {"r²SCAN": 5.5, "PBEsol": 4.8, "RPBE": 6.3, "spread": 1.5}, "perfect crystal": {"r²SCAN": -2.8, "PBEsol": -3.3, "RPBE": -1.4, "spread": 1.9}}, "at_400_C": {"easiest direction": {"r²SCAN": 9.0, "PBEsol": 8.7, "RPBE": 9.5, "spread": 0.8}, "perfect crystal": {"r²SCAN": 4.5, "PBEsol": 4.2, "RPBE": 5.2, "spread": 1.0}}}}, "structures": {"of": "C as an interstitial, at the boundary, relaxed in r²SCAN", "cell_A": [[5.0567, 6.1932, 0.0], [-5.0567, 6.1932, 0.0], [0.0, 0.0, 42.5377]], "boundary_at_z_A": 21.27, "symbols": "Cu Cu Cu Cu Cu Cu Cu Cu Cu Cu Cu Cu Cu Cu Cu Cu Cu Cu Cu Cu Cu Cu Cu Cu Cu Cu Cu Cu Cu Cu Cu Cu Cu Cu Cu Cu Cu Cu Cu Cu Cu Cu Cu Cu Cu Cu Cu Cu Cu Cu Cu Cu Cu Cu Cu Cu Cu Cu Cu Cu Cu Cu Cu Cu Cu Cu Cu Cu Cu Cu Cu Cu Cu Cu Cu Cu Cu Cu Cu Cu Cu Cu Cu Cu Cu Cu Cu Cu Cu Cu Cu Cu Cu Cu Cu Cu Cu Cu Cu Cu Cu Cu Cu Cu Cu Cu Cu Cu Cu Cu Cu Cu Cu Cu Cu Cu Cu Cu Cu Cu Cu Cu Cu Cu Cu Cu Cu Cu Cu Cu Cu Cu Cu Cu Cu Cu Cu Cu Cu Cu Cu Cu Cu Cu Cu Cu Cu Cu Cu Cu Cu Cu Cu Cu Cu Cu Cu Cu Cu Cu Cu Cu Cu Cu Cu Cu Cu Cu Cu Cu Cu Cu Cu Cu Cu Cu Cu Cu Cu Cu Cu Cu Cu Cu Cu Cu Cu Cu Cu Cu Cu Cu Cu Cu Cu Cu Cu Cu Cu Cu Cu Cu Cu Cu Cu Cu Cu Cu Cu Cu Cu Cu Cu Cu Cu Cu Cu Cu Cu Cu Cu Cu Cu Cu Cu Cu Cu Cu Cu Cu Cu Cu C", "lowest_form_A": [[-1.26, 10.34, 0.87], [-2.53, 6.25, 0.92], [-2.53, 9.82, 40.98], [-1.26, 11.95, 41.42], [-1.26, 8.12, 42.4], [1.26, 4.15, 0.87], [0.0, 0.06, 0.92], [0.0, 3.63, 40.98], [1.26, 5.76, 41.42], [1.26, 1.93, 42.4], [1.26, 10.34, 0.87], [0.0, 6.25, 0.92], [0.0, 9.82, 40.98], [1.26, 11.95, 41.42], [1.26, 8.12, 42.4], [3.79, 10.34, 0.87], [2.53, 6.25, 0.92], [2.53, 9.82, 40.98], [3.79, 11.95, 41.42], [3.79, 8.12, 42.4], [-2.53, 8.52, 2.02], [-1.26, 6.56, 2.95], [-2.53, 10.67, 3.24], [-1.26, 8.7, 4.21], [-2.53, 6.64, 5.03], [-1.26, 10.77, 5.56], [-2.53, 8.73, 6.39], [-1.26, 6.66, 7.15], [-2.53, 10.79, 7.8], [-1.26, 8.73, 8.58], [-2.53, 6.66, 9.31], [-1.26, 10.79, 10.01], [-2.53, 8.73, 10.76], [-1.26, 6.66, 11.49], [-2.53, 10.79, 12.2], [-1.26, 8.73, 12.96], [-2.53, 6.66, 13.68], [-1.26, 10.79, 14.39], [-2.53, 8.73, 15.15], [-1.27, 6.67, 15.86], [-2.52, 10.79, 16.57], [-1.27, 8.73, 17.39], [-2.56, 6.68, 18.01], [-1.25, 10.79, 18.74], [-2.52, 8.74, 19.66], [-1.32, 6.68, 20.15], [-1.25, 10.4, 21.14], [-1.27, 8.18, 22.21], [-2.51, 12.27, 22.18], [-2.52, 10.03, 23.33], [-1.27, 12.02, 24.23], [-2.53, 7.9, 24.6], [-1.26, 9.9, 25.52], [-2.54, 11.96, 26.3], [-1.26, 7.83, 26.88], [-2.53, 9.88, 27.7], [-1.27, 11.95, 28.45], [-2.53, 7.82, 29.11], [-1.27, 9.88, 29.88], [-2.53, 11.94, 30.61], [-1.26, 7.81, 31.32], [-2.53, 9.87, 32.06], [-1.26, 11.94, 32.79], [-2.53, 7.81, 33.5], [-1.26, 9.87, 34.26], [-2.53, 11.93, 34.97], [-1.26, 7.8, 35.68], [-2.53, 9.87, 36.46], [-1.26, 11.92, 37.15], [-2.53, 7.8, 37.86], [-1.26, 9.86, 38.68], [-2.53, 11.91, 39.31], [-1.26, 7.8, 40.01], [0.0, 2.32, 2.02], [1.27, 0.37, 2.95], [0.0, 4.48, 3.24], [1.27, 2.51, 4.21], [0.0, 0.45, 5.03], [1.27, 4.58, 5.56], [0.0, 2.54, 6.4], [1.27, 0.46, 7.15], [0.0, 4.59, 7.8], [1.27, 2.54, 8.58], [0.0, 0.47, 9.32], [1.26, 4.6, 10.01], [0.0, 2.53, 10.76], [1.27, 0.47, 11.49], [-0.0, 4.6, 12.2], [1.26, 2.53, 12.95], [-0.0, 0.47, 13.67], [1.26, 4.6, 14.39], [-0.0, 2.53, 15.14], [1.26, 0.48, 15.84], [-0.0, 4.6, 16.56], [1.26, 2.54, 17.36], [-0.0, 0.49, 18.02], [1.3, 4.58, 18.72], [-0.0, 2.53, 19.66], [1.25, 0.45, 20.16], [1.31, 4.14, 21.18], [1.26, 1.96, 22.26], [-0.0, 6.06, 22.15], [-0.0, 3.83, 23.34], [1.25, 5.83, 24.21], [-0.0, 1.71, 24.61], [1.26, 3.71, 25.51], [-0.0, 5.77, 26.3], [1.26, 1.64, 26.89], [-0.0, 3.69, 27.7], [1.26, 5.76, 28.44], [-0.0, 1.63, 29.11], [1.26, 3.68, 29.88], [-0.0, 5.75, 30.61], [1.26, 1.62, 31.31], [-0.0, 3.68, 32.06], [1.26, 5.74, 32.79], [0.0, 1.62, 33.5], [1.26, 3.68, 34.26], [0.0, 5.74, 34.97], [1.26, 1.61, 35.68], [0.0, 3.67, 36.46], [1.26, 5.73, 37.15], [0.0, 1.61, 37.86], [1.26, 3.67, 38.68], [0.0, 5.72, 39.31], [1.26, 1.61, 40.02], [0.0, 8.52, 2.02], [1.27, 6.56, 2.95], [0.0, 10.67, 3.24], [1.27, 8.7, 4.21], [0.0, 6.64, 5.03], [1.27, 10.77, 5.56], [0.0, 8.73, 6.39], [1.27, 6.66, 7.15], [0.0, 10.79, 7.8], [1.26, 8.73, 8.58], [0.0, 6.66, 9.32], [1.26, 10.79, 10.01], [0.0, 8.73, 10.76], [1.26, 6.66, 11.49], [0.0, 10.79, 12.2], [1.26, 8.73, 12.96], [-0.0, 6.66, 13.68], [1.26, 10.79, 14.39], [-0.0, 8.73, 15.17], [1.26, 6.67, 15.86], [-0.0, 10.8, 16.56], [1.26, 8.73, 17.39], [-0.0, 6.68, 18.01], [1.25, 10.79, 18.74], [-0.0, 8.77, 19.68], [1.31, 6.68, 20.15], [1.25, 10.4, 21.14], [1.26, 8.19, 22.21], [-0.0, 12.26, 22.18], [-0.0, 10.04, 23.32], [1.26, 12.02, 24.23], [-0.0, 7.91, 24.56], [1.26, 9.9, 25.52], [-0.0, 11.97, 26.31], [1.26, 7.83, 26.88], [-0.0, 9.88, 27.7], [1.26, 11.95, 28.45], [-0.0, 7.82, 29.11], [1.26, 9.88, 29.88], [-0.0, 11.94, 30.61], [1.26, 7.81, 31.32], [-0.0, 9.87, 32.06], [1.26, 11.94, 32.79], [-0.0, 7.81, 33.5], [1.26, 9.87, 34.26], [0.0, 11.93, 34.97], [1.26, 7.8, 35.68], [0.0, 9.87, 36.46], [1.26, 11.92, 37.15], [0.0, 7.8, 37.86], [1.26, 9.86, 38.68], [0.0, 11.91, 39.31], [1.26, 7.8, 40.01], [2.53, 8.52, 2.02], [3.8, 6.56, 2.95], [2.53, 10.67, 3.24], [3.8, 8.7, 4.21], [2.53, 6.64, 5.03], [3.8, 10.77, 5.56], [2.53, 8.73, 6.39], [3.8, 6.66, 7.15], [2.53, 10.79, 7.8], [3.79, 8.73, 8.58], [2.53, 6.66, 9.32], [3.79, 10.79, 10.01], [2.53, 8.73, 10.76], [3.79, 6.66, 11.49], [2.53, 10.79, 12.2], [3.79, 8.73, 12.95], [2.53, 6.66, 13.68], [3.79, 10.79, 14.39], [2.52, 8.73, 15.15], [3.79, 6.67, 15.84], [2.52, 10.79, 16.57], [3.79, 8.73, 17.36], [2.55, 6.68, 18.01], [3.75, 10.78, 18.72], [2.52, 8.74, 19.66], [3.8, 6.64, 20.16], [3.74, 10.34, 21.18], [3.79, 8.16, 22.26], [2.5, 12.27, 22.18], [2.51, 10.04, 23.33], [3.79, 12.02, 24.21], [2.52, 7.9, 24.6], [3.78, 9.9, 25.51], [2.53, 11.96, 26.3], [3.79, 7.83, 26.88], [2.52, 9.88, 27.7], [3.79, 11.95, 28.44], [2.52, 7.82, 29.11], [3.79, 9.88, 29.88], [2.53, 11.94, 30.61], [3.79, 7.81, 31.31], [2.53, 9.87, 32.06], [3.79, 11.94, 32.79], [2.53, 7.81, 33.5], [3.79, 9.87, 34.26], [2.53, 11.93, 34.97], [3.79, 7.8, 35.68], [2.53, 9.87, 36.46], [3.79, 11.92, 37.15], [2.53, 7.8, 37.86], [3.79, 9.86, 38.68], [2.53, 11.92, 39.31], [3.79, 7.8, 40.01], [-0.0, 5.18, 20.12]], "top_of_the_easiest_route_A": [[-1.26, 10.34, 0.87], [-2.53, 6.25, 0.92], [-2.53, 9.82, 40.98], [-1.26, 11.95, 41.42], [-1.26, 8.12, 42.4], [1.26, 4.15, 0.87], [0.0, 0.06, 0.92], [0.0, 3.63, 40.98], [1.26, 5.76, 41.42], [1.26, 1.93, 42.4], [1.26, 10.34, 0.87], [0.0, 6.25, 0.92], [0.0, 9.82, 40.98], [1.26, 11.95, 41.42], [1.26, 8.12, 42.4], [3.79, 10.34, 0.87], [2.53, 6.25, 0.92], [2.53, 9.82, 40.98], [3.79, 11.95, 41.42], [3.79, 8.12, 42.4], [-2.53, 8.51, 2.02], [-1.27, 6.56, 2.95], [-2.53, 10.67, 3.24], [-1.27, 8.69, 4.2], [-2.54, 6.63, 5.02], [-1.28, 10.76, 5.55], [-2.55, 8.72, 6.38], [-1.28, 6.64, 7.14], [-2.55, 10.77, 7.79], [-1.29, 8.71, 8.56], [-2.56, 6.64, 9.3], [-1.3, 10.77, 9.99], [-2.56, 8.7, 10.74], [-1.3, 6.64, 11.47], [-2.57, 10.77, 12.18], [-1.31, 8.7, 12.93], [-2.57, 6.63, 13.65], [-1.32, 10.76, 14.37], [-2.57, 8.7, 15.12], [-1.32, 6.64, 15.84], [-2.58, 10.76, 16.55], [-1.32, 8.69, 17.36], [-2.59, 6.64, 17.99], [-1.34, 10.72, 18.74], [-2.6, 8.69, 19.64], [-1.27, 6.58, 20.13], [-1.24, 10.3, 21.14], [-1.18, 8.11, 22.34], [-2.5, 12.2, 22.14], [-2.45, 10.05, 23.39], [-1.21, 12.07, 24.2], [-2.44, 7.95, 24.8], [-1.19, 9.98, 25.56], [-2.48, 12.04, 26.3], [-1.2, 7.91, 26.97], [-2.48, 9.96, 27.73], [-1.22, 12.02, 28.47], [-2.48, 7.89, 29.17], [-1.23, 9.94, 29.91], [-2.5, 12.0, 30.63], [-1.23, 7.87, 31.35], [-2.5, 9.93, 32.09], [-1.24, 11.98, 32.81], [-2.5, 7.85, 33.53], [-1.24, 9.91, 34.28], [-2.5, 11.97, 34.99], [-1.24, 7.84, 35.7], [-2.51, 9.89, 36.47], [-1.25, 11.95, 37.16], [-2.51, 7.82, 37.87], [-1.25, 9.88, 38.69], [-2.52, 11.92, 39.31], [-1.25, 7.8, 40.02], [-0.0, 2.32, 2.02], [1.26, 0.37, 2.95], [-0.01, 4.47, 3.24], [1.26, 2.5, 4.2], [-0.01, 0.44, 5.02], [1.25, 4.57, 5.55], [-0.02, 2.52, 6.38], [1.24, 0.45, 7.14], [-0.02, 4.58, 7.79], [1.24, 2.52, 8.56], [-0.03, 0.45, 9.3], [1.23, 4.58, 9.99], [-0.04, 2.51, 10.75], [1.23, 0.44, 11.47], [-0.04, 4.57, 12.19], [1.22, 2.51, 12.93], [-0.05, 0.44, 13.64], [1.21, 4.57, 14.37], [-0.06, 2.5, 15.11], [1.21, 0.44, 15.81], [-0.06, 4.57, 16.55], [1.21, 2.5, 17.29], [-0.07, 0.42, 17.96], [1.19, 4.57, 18.73], [-0.16, 2.54, 19.4], [1.22, 0.38, 20.13], [1.27, 4.04, 21.2], [1.39, 1.83, 22.71], [0.03, 6.0, 22.13], [0.02, 3.85, 23.39], [1.3, 5.88, 24.19], [0.03, 1.75, 24.78], [1.31, 3.78, 25.56], [0.04, 5.85, 26.3], [1.31, 1.71, 26.98], [0.04, 3.77, 27.73], [1.3, 5.83, 28.45], [0.03, 1.69, 29.16], [1.3, 3.75, 29.9], [0.04, 5.81, 30.64], [1.3, 1.68, 31.35], [0.03, 3.73, 32.09], [1.3, 5.79, 32.81], [0.03, 1.66, 33.53], [1.29, 3.72, 34.28], [0.02, 5.77, 34.99], [1.29, 1.64, 35.7], [0.02, 3.7, 36.47], [1.28, 5.75, 37.16], [0.02, 1.63, 37.87], [1.28, 3.68, 38.69], [0.01, 5.73, 39.31], [1.28, 1.61, 40.02], [-0.0, 8.51, 2.02], [1.26, 6.56, 2.95], [-0.01, 10.67, 3.24], [1.26, 8.69, 4.2], [-0.01, 6.63, 5.02], [1.25, 10.76, 5.55], [-0.02, 8.72, 6.38], [1.24, 6.64, 7.14], [-0.02, 10.77, 7.79], [1.24, 8.71, 8.56], [-0.03, 6.64, 9.3], [1.23, 10.77, 9.99], [-0.04, 8.7, 10.74], [1.22, 6.64, 11.47], [-0.05, 10.76, 12.18], [1.21, 8.7, 12.92], [-0.05, 6.64, 13.66], [1.2, 10.76, 14.35], [-0.06, 8.7, 15.14], [1.21, 6.64, 15.83], [-0.07, 10.75, 16.54], [1.2, 8.7, 17.34], [-0.05, 6.64, 18.01], [1.18, 10.74, 18.73], [-0.06, 8.68, 19.64], [1.25, 6.57, 20.15], [1.27, 10.31, 21.12], [1.35, 8.12, 22.26], [0.02, 12.17, 22.14], [0.07, 10.04, 23.34], [1.32, 12.08, 24.21], [0.06, 7.95, 24.67], [1.32, 9.97, 25.53], [0.05, 12.04, 26.33], [1.32, 7.91, 26.92], [0.05, 9.96, 27.73], [1.31, 12.02, 28.48], [0.05, 7.89, 29.16], [1.3, 9.94, 29.91], [0.04, 12.0, 30.64], [1.3, 7.87, 31.35], [0.03, 9.93, 32.09], [1.29, 11.98, 32.82], [0.03, 7.85, 33.53], [1.29, 9.91, 34.28], [0.02, 11.97, 34.99], [1.29, 7.84, 35.7], [0.02, 9.89, 36.47], [1.28, 11.95, 37.16], [0.02, 7.82, 37.87], [1.28, 9.88, 38.69], [0.01, 11.92, 39.31], [1.28, 7.8, 40.02], [2.53, 8.51, 2.02], [3.79, 6.56, 2.95], [2.52, 10.67, 3.24], [3.78, 8.69, 4.2], [2.52, 6.63, 5.01], [3.78, 10.76, 5.55], [2.51, 8.72, 6.38], [3.77, 6.64, 7.14], [2.5, 10.77, 7.79], [3.77, 8.71, 8.56], [2.5, 6.64, 9.3], [3.76, 10.77, 9.99], [2.49, 8.71, 10.74], [3.75, 6.64, 11.47], [2.49, 10.76, 12.18], [3.74, 8.7, 12.93], [2.48, 6.63, 13.64], [3.74, 10.76, 14.37], [2.46, 8.7, 15.11], [3.73, 6.63, 15.81], [2.44, 10.77, 16.52], [3.7, 8.7, 17.28], [2.47, 6.64, 18.0], [3.68, 10.77, 18.67], [2.44, 8.69, 19.62], [3.75, 6.55, 20.11], [3.78, 10.36, 21.06], [3.93, 8.16, 22.12], [2.57, 12.18, 22.12], [2.59, 10.03, 23.31], [3.83, 12.08, 24.19], [2.58, 7.95, 24.62], [3.82, 9.98, 25.54], [2.58, 12.04, 26.33], [3.82, 7.91, 26.95], [2.57, 9.96, 27.73], [3.84, 12.02, 28.47], [2.56, 7.89, 29.15], [3.83, 9.94, 29.91], [2.56, 12.0, 30.64], [3.82, 7.87, 31.35], [2.56, 9.93, 32.09], [3.82, 11.98, 32.81], [2.56, 7.85, 33.53], [3.82, 9.91, 34.28], [2.55, 11.97, 34.99], [3.82, 7.84, 35.7], [2.55, 9.89, 36.47], [3.81, 11.95, 37.16], [2.55, 7.82, 37.87], [3.81, 9.88, 38.69], [2.54, 11.92, 39.31], [3.81, 7.8, 40.02], [0.81, 2.13, 20.95]]}, "notes_on_the_results": {"doubts": ["For C as an interstitial, at the boundary: in this narrow cell it can travel through its periodic image, by a closed row of displaced atoms or by leaving a part of itself behind, which is no lone defect's route. Such forms, and the hops whose proposed paths do so, were set aside. ", "For C as an interstitial, at the boundary: at its highest point along [11-1] the two sides have sheared by 0.4 Å, which one defect couldn't do to a wide boundary, so that barrier may depend on the cell's width."]}, "run_times": ["search for forms and paths on the learned potential PET-MAD, 17 runs (108 to 233 atoms): 2 to 1,028 s each on 8 vCPUs (AMD EPYC, Intel Xeon).", "search for forms and paths on the learned potential PET-MAD, 2 runs (233 atoms): 2,691 to 6,226 s each on 16 vCPUs (AMD EPYC).", "r²SCAN relaxations of forms, paths and saddles in the DFT code, 28 runs (232 to 233 atoms): 210 to 13,437 s each on 16 vCPUs (AMD EPYC, AMD EPYC 9755, Intel Xeon, Intel Xeon 6975P-C, Intel Xeon Platinum 8375C, Intel Xeon Platinum 8488C).", "r²SCAN single point, with a search for lower electronic states, in the DFT code, 10 runs (108 to 233 atoms): 36 to 139 s each on one H100.", "PBEsol stresses of the perfect crystal, for its lattice, in the DFT code (1 atoms): 4 s on 16 vCPUs (AMD EPYC).", "PBEsol single point, with a search for lower electronic states, in the DFT code, 5 runs (232 to 233 atoms): 46 to 50 s each on one H100.", "RPBE stresses of the perfect crystal, for its lattice, in the DFT code (1 atoms): 5 s on 16 vCPUs (AMD EPYC).", "RPBE single point, with a search for lower electronic states, in the DFT code, 5 runs (232 to 233 atoms): 45 to 53 s each on one H100.", "r²SCAN single point, with a search for lower electronic states, in the DFT code (232 atoms): 110 s on one H200.", "r²SCAN relaxations of forms, paths and saddles in the DFT code, 3 runs (108 to 109 atoms): 204 to 756 s each on 8 vCPUs (AMD EPYC, Intel Xeon).", "PBEsol single point, with a search for lower electronic states, in the DFT code, 4 runs (108 to 109 atoms): 364 to 705 s each on 8 vCPUs (AMD EPYC, AMD EPYC 9755, Intel Xeon).", "RPBE single point, with a search for lower electronic states, in the DFT code, 4 runs (108 to 109 atoms): 389 to 786 s each on 8 vCPUs (AMD EPYC, AMD EPYC 9755).", "r²SCAN single point, with a search for lower electronic states, in the DFT code (108 atoms): 371 s on 16 vCPUs (AMD EPYC)."]}